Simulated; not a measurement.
{"formula": "Bi2TiO5", "space_group": "Cmc2_1", "property": "Bader charges", "method": {"name": "r²SCAN, with Bader's analysis of the density", "program": "our DFT code", "known_error": "In our tests on over 100 crystals, our DFT code's and VASP's mean charges of an element differed by 0.01 e in the median, and by about 0.3 e at most, in perchlorates, where our DFT code's match a calculation with all the electrons."}, "notes": ["A Bader charge is not an oxidation state: in a salt it's usually smaller, and in an alloy it also counts how the atoms share the space.", "Our own script averages the atoms' charges, and gives any maximum of the density on a bond between two like atoms of a non-metal or metalloid to those atoms.", "The values leave out spin–orbit coupling.", "The remaining notes are on the crystal's structure and ground state.", "With spin–orbit coupling a gap in r²SCAN is usually too narrow, so it needn't be nearer the real one than the gap without."], "caution": "The crystal's structure or ground state is in some doubt; see the notes after the results.", "structure": {"cell": {"a": 15.947, "b": 5.596, "c": 5.563}, "sites": [["Bi", "8b", 0.1693, 0.2062, 0], ["Ti", "4a", 0, 0.3085, 0.4529], ["O", "4a", 0, 0.421, 0.7652], ["O", "8b", 0.094, 0.1464, 0.3861], ["O", "8b", 0.2456, 0.03, 0.7121]], "relaxed_in": "r²SCAN", "starting_structure": "a calculated one from the Materials Project"}, "values": {"mean_charges_e": {"Bi": 1.97, "Ti": 2.23, "O": -1.23}, "mean_basin_volumes_Å3": {"Bi": 19.5, "Ti": 8.4, "O": 15.4}}, "ground_state": {"method": "r²SCAN", "program": "our DFT code", "energy_above_hull_meV_per_atom": 13, "magnetic_order": "none"}, "notes_on_the_results": {"notes": ["The remaining notes are on the crystal's structure and ground state.", "Only estimates put some other structures of this formula higher, so one may still be lower. They rest partly on a stored DFT result in our DFT code's r²SCAN+rVV10, shifted by a fit to the scale of our DFT code's r²SCAN, and partly on a structure that a learned potential relaxed, and DFT didn't.", "Without spin–orbit coupling, a wide gap in r²SCAN of an oxide of Bi is typically within about 10% of the measured edge of absorption."]}, "run_times": {"this_property": ["Our DFT code, r²SCAN single point with Bader charges (16 atoms, 200 k-points): 42 s on 4 vCPUs (Intel Xeon)."]}}